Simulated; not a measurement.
{"formula": "La2SbP", "space_group": "P4/mmm", "property": "plasma frequency and Fermi velocity", "method": {"name": "r²SCAN+rVV10", "program": "The DFT code and BoltzTraP2 26.3.1", "known_error": "In our tests on 28 metals, its plasma frequencies missed the measured ones by 13% in the median and were mostly too high, most of all in the magnets Fe and FeSn, at 1.7 and 2.6 times the measured."}, "notes": ["BoltzTraP2 interpolated the bands from 6930 irreducible k-points. The sums over the Fermi surface are at 300 K, without spin–orbit coupling. The plasma frequency is Drude's, unscreened. All electrons are taken to have one mean free path λ, which isn't calculated. Correlations that make electrons heavier are left out."], "caution": "Some of these results are doubtful; see the notes after them.", "values": {"plasma_frequency_eV": 0.56, "rms_fermi_velocity_1e5_m_per_s": 3.36, "resistivity_times_mean_free_path_1e-16_ohm_m2": 564, "lowest_plasma_frequency_eV": 0.54, "highest_plasma_frequency_eV": 0.58, "resistivity_times_mean_free_path_along_best_axis_1e-16_ohm_m2": 534, "resistivity_times_mean_free_path_along_worst_axis_1e-16_ohm_m2": 580}, "structure": {"cell": {"a": 4.459, "c": 6.315}, "sites": [["La", "1a", 0, 0, 0], ["La", "1d", 0.5, 0.5, 0.5], ["Sb", "1b", 0, 0, 0.5], ["P", "1c", 0.5, 0.5, 0]], "relaxed_in": "r²SCAN+rVV10", "starting_structure": "a calculated one from the Alexandria database"}, "ground_state": {"method": "r²SCAN+rVV10", "program": "dft", "energy_above_hull_meV_per_atom": 93, "magnetic_order": "none"}, "notes_on_the_results": {"notes": ["The plasma frequency is 0.54 eV in the ab plane and 0.58 along c, with a root mean square of 0.56. On their own k-mesh, these sums have 0.033 states per eV and atom at the Fermi level.", "The resistivity times λ is 580 × 10⁻¹⁶ Ω m² in the ab plane and 534 along c, with a harmonic mean of 564.", "In this method it has few carriers, whose number rests on a slight overlap of the bands, so these figures are only rough.", "The remaining notes are on the crystal's structure and ground state.", "The ground state's bands, in r²SCAN+rVV10, touch or overlap only slightly, and that functional can close a real gap."]}, "run_times": {"this_property": ["r²SCAN+rVV10 single point with band energies, 2 runs (4 atoms, 392 k-points): 14 s (bands at 72 k-points) and 16 s (bands at 168 k-points) on 4 vCPUs (Intel Xeon).", "r²SCAN+rVV10 single point with band energies, 10 runs (4 atoms, 392 k-points): from 4 s (bands at 320 k-points) to 40 s (bands at 3,465 k-points) on 16 vCPUs, summing to 2.7 min.", "BoltzTraP2, band interpolation and Boltzmann transport, 5 runs (4 atoms, 7 bands): from 3 s (72 irreducible k-points) to 42 s (2,520 irreducible k-points) on 4 vCPUs (AMD EPYC), summing to 60 s.", "BoltzTraP2, band interpolation and Boltzmann transport (4 atoms, 7 bands, 6,930 irreducible k-points): 3.7 min on 32 vCPUs (AMD EPYC).", "Together these used 2.8 vCPU-hours."]}}